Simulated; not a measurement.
{"formula": "Sr2YOsO6", "space_group": "P2_1/c", "property": "magnetic ground state among collinear orders", "method": {"name": "r²SCAN", "program": "dft", "known_error": "On insulators without a U in our tests, it told rightly whether a magnet has a net moment or is an antiferromagnet in 124 of 135, missed measured ordered moments by 0.4 μB on average, and gave an order to 9 of 22 that really have none. Its competing phases and elements may have used one too. Put on one zero, their energies agreed within 0.13 meV per atom in nine of ten, but about one magnetic run in fifty ended in another state."}, "notes": ["The moments are spins alone, and a site's is that within a sphere whose radius is about 0.4 of its atom's shortest bond. That holds only a third to three quarters of a 4d or 5d ion's spin.", "A label such as O1 counts that element's sites, in the structure's order.", "The values with spin–orbit coupling rest on a further run, with no atom moved and the spins started along c. All the others leave it out.", "The magnetic orders were compared without spin–orbit coupling, which is strong on Os, and can change which is lowest."], "caution": "Some of these results are doubtful; see the notes after them.", "structure": {"cell": {"a": 5.779, "b": 5.825, "c": 9.997, "beta": 125}, "sites": [["Sr", "4e", 0.2581, 0.0337, 0.7507], ["Y", "2a", 0, 0, 0], ["Os", "2d", 0.5, 0, 0.5], ["O", "4e", 0.1945, 0.0176, 0.2661], ["O", "4e", 0.2675, 0.6996, 0.0371], ["O", "4e", 0.3421, 0.2292, 0.0389]], "relaxed_in": "r²SCAN", "starting_structure": "a calculated one from the Materials Project"}, "values": {"magnetic_order": "antiferromagnetic", "kind_of_order_is_decided_in_this_method": true, "net_moment_μB_per_formula_unit": 0.0, "site_moments_μB": {"Os": [1.37, -1.37], "O1": [0.1, -0.1], "O2": [0.11, -0.11], "O3": [0.1, -0.1]}, "with_spin_orbit": {"sizes_of_spin_moments_μB": {"Os": 1.33}}, "without_it_on_the_same_k_points": {"sizes_of_spin_moments_μB": {"Os": 1.37}}, "list_of_orders": [{"order": "the ground state's order (spins opposed in 2/3 of the Os–Os pairs at 5.78 Å and 2/3 at 5.82 Å)", "energy_meV_per_magnetic_atom": -47}, {"order": "spins opposed in 1/3 of the Os–Os pairs at 5.78 Å and 2/3 at 5.82 Å", "energy_meV_per_magnetic_atom": -40}, {"order": "spins opposed in all of the Os–Os pairs at 5.78 Å and none at 5.82 Å", "energy_meV_per_magnetic_atom": -37}, {"order": "spins opposed in 2/3 of the Os–Os pairs at 5.78 Å and 1/3 at 5.82 Å", "energy_meV_per_magnetic_atom": -35}, {"order": "parallel spins", "energy_meV_per_magnetic_atom": 0}]}, "measured": ["The measured magnetic order is antiferromagnetic, in a type I fcc pattern, by neutron diffraction, at low temperature (quoted by Thompson et al., Physical Review B, 2016).", "The measured ordered moment of its Os atoms is 1.91 μB, by neutron diffraction (quoted by Thompson et al., Physical Review B, 2016).", "A real order can be non-collinear, or repeat over a longer distance than any of the few arrangements that are calculated.", "An ordered moment that is measured by neutrons includes the orbital part, and in an antiferromagnet is lowered by zero-point fluctuations of the spins, while a calculated one is the spin within a sphere."], "ground_state": {"method": "r²SCAN", "program": "dft", "energy_above_hull_meV_per_atom": 0}, "notes_on_the_results": {"notes": ["By their coarse meshes of k-points, the list's energies can be several meV off.", "Spins are opposed in 2/3 of the Os–Os pairs at 5.78 Å and in all at 5.81 Å. The spins form alternating (001) layers, 4.1 Å apart.", "This is the lowest state found from nine collinear starts. The list's distances and energies, per Os, are from rougher runs with fewer k-points, on the structure relaxed from parallel spins. With the two compared states relaxed and with the full k-points, this state lies 48 meV per Os below parallel spins. The list leaves out further states, from −34 up.", "Without a U, the gap in r²SCAN of a compound with moments on an open d shell can be several times too narrow."]}}